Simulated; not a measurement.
{"conductor": "Ir (fcc)", "boundary": "Σ5 (310)[001] symmetric tilt boundary", "disorientation_deg": 36.9, "guest": "Mo", "series": ["The resistance that guests add to the Σ5 (310)[001] symmetric tilt boundary of Ir (fcc)", "The resistance that Mo adds to conductors' grain boundaries"], "method": "Landauer transmission at zero bias between two semi-infinite perfect crystals, from plane-wave PAW DFT in our DFT code, in r²SCAN, PBEsol, LAK (the meta-GGA of Lebeda, Aschebrock and Kümmel) and PBEsol+SOC (with spin–orbit coupling), all on one structure. The junction's potential comes from a slab of 82 atoms, with about 15 Å or more of each crystal, k-points that span 38 Å or more, a Gaussian smearing of 0.1 eV and no search for lower electronic states. Each crystal's potential comes from a bulk run of its own. The plane waves fade out smoothly around 570 eV in r²SCAN, 330 eV in PBEsol, 570 eV in LAK and 330 eV in PBEsol+SOC. The conductance per area, G, is averaged over the electrons' energies at 300 K, with the atoms at rest, and is summed over 761 inequivalent k-points in r²SCAN, which the program refined. With G₁ and G₂ the perfect crystals' ballistic conductances, the specific resistance is 1/G − (1/G₁ + 1/G₂)/2, a formula that takes the arriving electrons' directions to be randomised. 1 fΩ m² is 10⁻¹⁵ Ω m². Those sizes and methods are of the cell with 4.28 guests per nm². The clean boundary has the same cutoffs, in its own repeat.", "structure_found_by": "The clean boundary is flat, ordered and at 0 K. 1,660 trials on interatomic potentials, ranked by the learned potential PET-MAD, proposed its forms. r²SCAN relaxed the best in a periodic bicrystal, whose boundaries are about 14 Å apart, and this is the lowest that ended soundly, or the simplest that ties with it. It was then set between two perfect crystals at r²SCAN's lattice, which were held at the offset of that bicrystal's grains, and r²SCAN relaxed the 20 Å between them again, in a slab with about 7 Å or more of each. At 1.07 guests per nm², a learned potential proposed the guest's sites, r²SCAN relaxed 6 of them, and the lowest sound one was taken. Each denser cell starts from that site in a smaller repeat, with no new search, so it needn't be the lowest form at its coverage, and whether it would form wasn't calculated. Every cell was relaxed as a bicrystal with guests at one of its two boundaries, whose grains could part and slide, and then between perfect crystals as the clean one was. The guests are an ordered array, and not a random one. The dilute guest had no moment over 0.1 μB, so no cell has spin.", "tests": "On 15 ordered grain boundaries in 11 conductors, 25 Å of each crystal in the slab changed the resistance by at most 0.5%. Relaxing a region about 10 Å thicker around each of those boundaries changed its resistance by at most 2%. As a second code, SIESTA with TBtrans repeated 200 of our smaller ordered boundaries in PBEsol, on the same structures and by the same formula. Of those, 95 had a guest, and 183 were drawn at random. It gave no result on 2 more. Our DFT code's whole resistance differed from SIESTA's by a median 1.3%, and by at most 20%. In seven null tests, in which the guest was the host's own atom in a shaken supercell, the resistance came within 1.5% of the clean boundary's, and our margin for a real change is twice that. Without the refined run, what the guests add in the main method moved by a median 0.2% of the clean boundary's resistance, and by at most 3%, in 51 cells of 19 cases. A null test at copper's coherent twin was then 3.6% off, so without that run the margin is 7% at a boundary that reflects under a tenth.", "lab_check": "We found no usable measurement of what a known amount of an impurity adds to a boundary's resistance. On elemental metals' clean boundaries this method missed its lab check, as in earlier studies, since real polycrystals resisted up to several times as much.", "the_dilute_site": {"about": "In r²SCAN, PBEsol and RPBE, on r²SCAN's structures, scaled to each method's lattice, at a fixed length and at 0 K. A negative energy favours the boundary over the guest's lowest site in the bulk. In 20 tests, twice the area moved such an energy by about 0.04 eV on average (3 to 6% of the mean size), and by 0.2 eV at most. The lab check above isn't of these energies.", "sort": "in place of Ir", "distance_from_the_boundary's_plane_A": 3.46, "segregation_energy_eV": {"r²SCAN": -0.28, "PBEsol": -0.27, "RPBE": -0.26}}, "by_coverage": [{"guests_per_nm2": 1.07, "guests'_spacing_along_their_rows_and_between_those_A": [9.8, 9.5], "doubts": ["Some of these results are doubtful; see the notes after them."], "results": {"r²SCAN": {"specific_resistance_fOhm_m2": 0.831, "conductance_per_fOhm_m2": 0.7576, "perfect_crystal's_ballistic_conductance_per_fOhm_m2": 2.04, "percent_of_channels_reflected": 62.9, "program's_estimate_of_the_k_sum's_error_in_the_conductance_percent": 0.8}, "PBEsol": {"specific_resistance_fOhm_m2": 0.825, "conductance_per_fOhm_m2": 0.7626, "perfect_crystal's_ballistic_conductance_per_fOhm_m2": 2.06, "percent_of_channels_reflected": 62.9, "program's_estimate_of_the_k_sum's_error_in_the_conductance_percent": 0.9}, "LAK": {"specific_resistance_fOhm_m2": 0.863, "conductance_per_fOhm_m2": 0.7356, "perfect_crystal's_ballistic_conductance_per_fOhm_m2": 2.01, "percent_of_channels_reflected": 63.5, "program's_estimate_of_the_k_sum's_error_in_the_conductance_percent": 0.8}, "PBEsol+SOC": {"specific_resistance_fOhm_m2": 0.862, "conductance_per_fOhm_m2": 0.7276, "perfect_crystal's_ballistic_conductance_per_fOhm_m2": 1.95, "percent_of_channels_reflected": 62.7, "program's_estimate_of_the_k_sum's_error_in_the_conductance_percent": 0.8}}, "clean_boundary's_specific_resistance_fOhm_m2": {"r²SCAN": 0.789, "PBEsol": 0.784, "LAK": 0.82, "PBEsol+SOC": 0.826}, "added_resistance_fOhm_m2": {"r²SCAN": 0.042, "PBEsol": 0.041, "LAK": 0.043, "PBEsol+SOC": 0.036}, "added_as_percent_of_the_clean": {"r²SCAN": 5, "PBEsol": 5, "LAK": 5, "PBEsol+SOC": 4}, "agreement": "All 4 methods with a value have it raise the resistance, by 4% to 5%.", "in_r²SCAN": {"guest's_neighbours_within_1.25_times_its_shortest_bonds_A": {"Ir": [2.62, 2.62, 2.68, 2.68, 2.7, 2.7, 2.72, 2.72, 2.76, 2.76, 2.76, 2.77]}, "widening_over_the_clean_boundary_A": 0.0, "grains'_slide_from_the_start_A": 0.0, "largest_change_in_a_distance_under_3.5_A_from_the_start_A": 0.01, "guest's_Bader_charge_e": 1.26}, "notes_on_the_results": {"doubts": ["In r²SCAN and PBEsol and LAK and PBEsol+SOC this cell or the clean one lacks the second, refined self-consistent run, so their difference is less sure.", "In the transmission's longer slab r²SCAN leaves a force of 0.11 eV/Å on a relaxed atom."]}}, {"guests_per_nm2": 4.28, "guests'_spacing_along_their_rows_and_between_those_A": [3.8, 6.1], "doubts": ["Some of these results are doubtful; see the notes after them."], "results": {"r²SCAN": {"specific_resistance_fOhm_m2": 0.961, "conductance_per_fOhm_m2": 0.6896, "perfect_crystal's_ballistic_conductance_per_fOhm_m2": 2.04, "percent_of_channels_reflected": 66.3, "program's_estimate_of_the_k_sum's_error_in_the_conductance_percent": 0.8}, "PBEsol": {"specific_resistance_fOhm_m2": 0.949, "conductance_per_fOhm_m2": 0.6969, "perfect_crystal's_ballistic_conductance_per_fOhm_m2": 2.06, "percent_of_channels_reflected": 66.1, "program's_estimate_of_the_k_sum's_error_in_the_conductance_percent": 0.8}, "LAK": {"specific_resistance_fOhm_m2": 0.997, "conductance_per_fOhm_m2": 0.6699, "perfect_crystal's_ballistic_conductance_per_fOhm_m2": 2.02, "percent_of_channels_reflected": 66.8, "program's_estimate_of_the_k_sum's_error_in_the_conductance_percent": 0.8}, "PBEsol+SOC": {"specific_resistance_fOhm_m2": 0.996, "conductance_per_fOhm_m2": 0.6627, "perfect_crystal's_ballistic_conductance_per_fOhm_m2": 1.95, "percent_of_channels_reflected": 66.0, "program's_estimate_of_the_k_sum's_error_in_the_conductance_percent": 0.9}}, "clean_boundary's_specific_resistance_fOhm_m2": {"r²SCAN": 0.789, "PBEsol": 0.784, "LAK": 0.82, "PBEsol+SOC": 0.826}, "added_resistance_fOhm_m2": {"r²SCAN": 0.172, "PBEsol": 0.165, "LAK": 0.177, "PBEsol+SOC": 0.17}, "added_as_percent_of_the_clean": {"r²SCAN": 22, "PBEsol": 21, "LAK": 22, "PBEsol+SOC": 21}, "agreement": "All 4 methods with a value have it raise the resistance, by 21% to 22%.", "in_r²SCAN": {"guest's_neighbours_within_1.25_times_its_shortest_bonds_A": {"Ir": [2.62, 2.62, 2.68, 2.69, 2.7, 2.7, 2.72, 2.72, 2.73, 2.75, 2.75, 2.76]}, "widening_over_the_clean_boundary_A": 0.01, "grains'_slide_from_the_start_A": 0.01, "largest_change_in_a_distance_under_3.5_A_from_the_start_A": 0.04, "guest's_Bader_charge_e": 1.26}, "notes_on_the_results": {"doubts": ["In r²SCAN and PBEsol and LAK and PBEsol+SOC this cell or the clean one lacks the second, refined self-consistent run, so their difference is less sure.", "In the transmission's longer slab r²SCAN leaves a force of 0.10 eV/Å on a relaxed atom."]}}], "the_boundary": {"about": "In r²SCAN, for the clean boundary in the periodic bicrystal. A bond joins atoms within 3.28 Å. An atom is disturbed if its neighbours lie, as a root mean square, over a tenth of the shortest bond from their places in either grain.", "lattice_constants_A": [3.845, 3.845, 3.845], "energy_J_m2": 1.66, "excess_volume_A3_per_A2": 0.41, "repeat's_area_A2": 23.4, "the_boundary's_plane_is": "a glide plane", "disturbed_atoms_per_nm2": 34.2, "net_bonds_missing_per_nm2": 25.7, "shortest_distances_A": {"bicrystal": {"Ir–Ir": 2.5}, "bulk": {"Ir–Ir": 2.72}}}, "structure_at_4.28_guests_per_nm2": {"guest's_place_among_the_atoms_between_counted_from_0": 10, "repeat_in_the_plane_A": [[3.845, 0.0, 0.0], [0.0, 6.0794, 0.0]], "lower_crystal": {"fills_the_heights_below_A": 3.85, "vectors_A": [[-3.845, 0.0, 0.0], [0.0, -6.0794, 0.0], [1.9225, -1.8238, 0.6079]], "atoms_A": [["Ir", 0.961, 0.589, 7.193]]}, "atoms_between_A": [["Ir", 2.883, 3.628, 4.152], ["Ir", 0.961, 1.811, 4.767], ["Ir", 2.883, 6.062, 5.361], ["Ir", 0.961, 4.235, 5.98], ["Ir", 2.883, 2.393, 6.574], ["Ir", 0.961, 0.586, 7.191], ["Ir", 2.884, 4.817, 7.809], ["Ir", 0.961, 3.019, 8.435], ["Ir", 2.883, 1.229, 9.025], ["Ir", 0.961, 5.437, 9.593], ["Mo", 2.883, 3.641, 10.304], ["Ir", 0.961, 1.823, 10.863], ["Ir", 2.883, -0.017, 11.467], ["Ir", 0.961, 4.251, 11.974], ["Ir", 2.883, 2.452, 12.705], ["Ir", 0.961, 0.505, 13.195], ["Ir", 0.961, 3.535, 14.393], ["Ir", 2.883, 5.469, 14.885], ["Ir", 0.961, 1.198, 15.6], ["Ir", 2.883, 3.047, 16.11], ["Ir", 0.961, 4.842, 16.701], ["Ir", 2.883, 0.611, 17.328], ["Ir", 0.961, 2.422, 17.979], ["Ir", 2.883, 4.239, 18.554], ["Ir", 0.961, 6.067, 19.148], ["Ir", 2.883, 1.804, 19.769], ["Ir", 0.961, 3.64, 20.391], ["Ir", 2.883, 5.447, 20.977], ["Ir", 0.961, 1.202, 21.595], ["Ir", 2.883, 3.024, 22.2], ["Ir", 0.961, 4.852, 22.817], ["Ir", 2.883, 0.592, 23.412]], "upper_crystal": {"fills_the_heights_above_A": 23.722, "vectors_A": [[3.845, 0.0, 0.0], [0.0, 6.0794, 0.0], [-1.9225, 1.8238, 0.6079]], "atoms_A": [["Ir", 0.961, 3.634, 20.378]]}}, "run_times": ["r²SCAN relaxation between two leads, in our DFT code (56 atoms): 14 s on one H200.", "r²SCAN relaxation of a bicrystal and its third vector, in our DFT code (176 atoms): 29 s on one H100.", "r²SCAN relaxation of a bicrystal and its third vector, in our DFT code (176 atoms): 140 s on 32 vCPUs (AMD EPYC 9755).", "r²SCAN relaxation between two leads, in our DFT code, 2 runs (56 to 224 atoms): 19 to 37 s each on one H100.", "r²SCAN transmission in our DFT code, 2 runs (82 to 328 atoms): 88 to 728 s each on one H100.", "PBEsol transmission in our DFT code, 2 runs (82 to 328 atoms): 59 to 547 s each on one H100.", "LAK transmission in our DFT code, 2 runs (82 to 328 atoms): 80 to 817 s each on one H100.", "PBEsol+SOC transmission in our DFT code, 3 runs (82 to 328 atoms): 127 to 5,839 s each on one H100.", "r²SCAN transmission in our DFT code (82 atoms): 663 s on 32 vCPUs (AMD EPYC 9755).", "PBEsol transmission in our DFT code (82 atoms): 243 s on 32 vCPUs (AMD EPYC).", "LAK transmission in our DFT code (82 atoms): 2,037 s on 32 vCPUs (Intel Xeon).", "r²SCAN relaxation of a bicrystal and its third vector, in our DFT code, 2 runs (44 atoms): 36 to 151 s each on 16 vCPUs (Intel Xeon, Intel Xeon 6975P-C)."]}